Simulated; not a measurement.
{"formula": "TiTaC2", "space_group": "P4/mmm", "property": "core-level shift in X-ray photoemission", "of": {"line": "Ta 4f", "reference": "tantalum, in space group 229"}, "method": {"name": "r²SCAN without spin–orbit coupling, with a core electron lifted to the Fermi level on one atom in a supercell of 32 atoms, and the valence electrons relaxed (ΔSCF). Our own script subtracts the reference crystal's result", "program": "VASP 6.6.1", "known_error": "In our tests on 43 lines of metals it missed the measured shifts by 0.3 eV on average, and Pd's and Pt's in intermetallics were about 0.6 too high."}, "notes": ["A positive shift is a higher binding energy than the reference's. The initial-state part is from the level's depth in the ground state, and the screening part is positive where the hole is screened less well than in the reference. Satellites, vibrations and surfaces are left out.", "The level's depth is from the crystal's own cell, and the screening part from two runs of the supercell with the same settings, with the hole and without. There the hole's atom is a species of its own, and the others may have softer PAW files.", "The reference was calculated at its measured structure."], "structure": {"cell": {"a": 3.115, "c": 4.391}, "sites": [["Ti", "1a", 0, 0, 0], ["Ta", "1d", 0.5, 0.5, 0.5], ["C", "1b", 0, 0, 0.5], ["C", "1c", 0.5, 0.5, 0]], "relaxed_in": "r²SCAN", "starting_structure": "an ordered model of a disordered alloy, made by putting other elements into a structure from the Materials Project or the Crystallography Open Database and relaxing it with the learned potential PET-OMat"}, "values": {"binding_energy_from_the_fermi_level_eV": 23.32, "binding_energy_shift_eV": 1.72, "initial_state_part_eV": 1.46, "screening_part_eV": 0.26, "counted_from": "the Fermi level", "reference_counted_from": "the Fermi level"}, "ground_state": {"method": "r²SCAN", "program": "our DFT code", "energy_above_hull_meV_per_atom": 0, "magnetic_order": "none"}, "repeats": [{"of": "a core-hole calculation", "report": ["Binding energies of Ta 4f7/2 by our DFT code in r²SCAN, with a hole in the same supercell and on the same scale: Ta 23.39 eV. Their zero is corrected by VASP's finer mesh of k-points, so this doesn't check where that lies. Less VASP's initial-state estimate, they leave a mean screening shift of +0.33 eV. Whether the crystal is treated as a metal is taken from VASP."], "run_times": {"this_calculation": ["Our DFT code, r²SCAN ΔSCF core-level binding energy from a ground state and a core-hole run, 2 runs (4×4×4 k-mesh): 11 s (27 atoms) and 12 s (32 atoms) on 16 vCPUs (AMD EPYC)."]}}], "run_times": {"this_property": ["Its runs, timed or not, include those on its reference."]}}